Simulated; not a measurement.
{"formula": "Cs2NiH4", "space_group": "I4/mmm", "property": "band gap", "method": {"name": "HSE06, without phonons or spin–orbit coupling, but for the values that name the coupling", "program": "dft", "known_error": "In our tests on eight compounds of Cr, Fe, Co or Ni without moments, HSE06's gap was always wider than the measured one, by 0.5 to 2.3 eV, about as much as it lay above plain r²SCAN's."}, "notes": ["HSE06's band edges were sought on its k-mesh, at points where the ground state's bands lie at or near their edges, and where its own levels pointed to a narrower gap. So a place that symmetry doesn't fix is usually taken from those bands, and is only rough.", "Coordinates of k are in the reciprocal axes of the conventional cell."], "structure": {"cell": {"a": 6.189, "c": 8.418}, "sites": [["Cs", "4d", 0, 0.5, 0.25], ["Ni", "2a", 0, 0, 0], ["H", "8h", 0.1743, 0.1743, 0]], "relaxed_in": "r²SCAN", "starting_structure": "a calculated one, made by putting other elements into a structure from the Materials Project or the Crystallography Open Database and relaxing it with the learned potential PET-OMat"}, "values": {"band_gap_eV": 2.73, "gap_type": "indirect", "valence_top_at": "zone-boundary point k = (0.5, 0.5, 0.5)", "conduction_bottom_at": "near k = (0, 0, 0.65)", "least_direct_gap_eV": 2.87, "least_direct_gap_at": "near k = (0, 0, 0.65)", "band_gap_with_spin_orbit_eV": 2.71}, "ground_state": {"method": "r²SCAN", "program": "dft", "energy_above_hull_meV_per_atom": 14, "band_gap_eV": 1.37, "magnetic_order": "none"}, "notes_on_the_results": {"notes": ["The gap with spin–orbit coupling is HSE06's, less the 0.02 eV that the coupling takes from the gap in r²SCAN on this structure."]}, "run_times": {"this_property": ["HSE06 single point with band energies (7 atoms, 5×5×5 k-mesh, bands at 7 k-points): 14 s on 16 vCPUs (Intel Xeon).", "r²SCAN+SOC single point with band energies (7 atoms, 75 k-points, with a search for the band edges over many further k-points): 11 s on 16 vCPUs (Intel Xeon).", "Together these used 6.7 vCPU-minutes.", "Of these, the runs added for a study of the band edges with spin–orbit coupling (methods run: r²SCAN+SOC) used 2.9 vCPU-minutes.", "A calculation may also rest on runs that weren't added for it."]}}